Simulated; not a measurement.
{"formula": "YbTiF6", "space_group": "P-1", "property": "a calculation that gave no result", "of": {"calculation": "a hybrid functional", "settings": {"hybrid": "HSE06"}}, "method": {"name": "a hybrid functional, for the crystal as relaxed in r²SCAN+U (U = 1.4 eV on Ti)", "program": "dft"}, "notes": ["The remaining notes are on the crystal's structure and ground state.", "r²SCAN binds trivalent Yb too weakly, by about 0.6 eV for each Yb atom beyond its usual error, and divalent YbCl₂ by 0.4, in our tests against measurement. It also puts Yb's filled 4f levels too high, which narrows the gap of a compound of divalent Yb or closes it.", "r²SCAN+U can choose the wrong magnetic order, or give one to a crystal that really has none.", "With a U, an order of the d orbitals can distort a crystal far more than it really does."], "caution": "The crystal's structure or ground state is in some doubt; see the notes after the results.", "structure": {"cell": {"a": 5.582, "b": 5.609, "c": 5.754, "alpha": 61.85, "beta": 61.4, "gamma": 60.74}, "sites": [["Yb", "1a", 0, 0, 0], ["Ti", "1h", 0.5, 0.5, 0.5], ["F", "2i", 0.1845, 0.7331, 0.7353], ["F", "2i", 0.2738, 0.6599, 0.2576], ["F", "2i", 0.3441, 0.1919, 0.7273]], "relaxed_in": "r²SCAN+U (U = 1.4 eV on Ti)", "starting_structure": "a guess, made by putting other elements into another crystal's structure, and relaxing or resizing it with learned potentials"}, "ground_state": {"method": "r²SCAN+U", "program": "dft", "energy_above_hull_meV_per_atom": 17, "magnetic_order": "antiferromagnetic"}, "notes_on_the_results": {"notes": ["The electrons did not reach self-consistency.", "The remaining notes are on the crystal's structure and ground state.", "The crystal's relaxation began in space group R-3 with 8 atoms in the primitive cell, and didn't keep that symmetry.", "Against the structure on which the magnetic orders were first compared, the lowest one's relaxation strains the crystal by up to 1.9% and shifts atoms by up to 0.08 Å.", "The crystal comes out as a metal with its U, which suits insulators: a U favours moments, and an order of charges or orbitals that would open a gap can be missed."]}, "run_times": {"this_calculation": ["HSE06 single point with band energies (16 atoms, 60 k-points, bands at 6 k-points, spin-polarised): 2.2 h on 16 vCPUs (Intel Xeon).", "PBEsol+U single point, 2 runs (16 atoms, 12 k-points, spin-polarised): 99 s to 2.4 min each on 4 vCPUs (AMD EPYC).", "PBEsol+U search for the lowest filling of the orbitals (16 atoms, 12 k-points, spin-polarised, light settings): 86 s on 4 vCPUs (AMD EPYC).", "HSE06 single point with band energies, with its SCF unconverged, 4 runs (16 atoms, 60 k-points, spin-polarised): from 74 s to 5.1 min (both of those: bands at 7 k-points) on 16 vCPUs, summing to 13 min.", "Together these used 40 vCPU-hours."]}}